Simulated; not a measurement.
{"formula": "YAlGe", "space_group": "I4/mmm", "property": "Bader charges", "method": {"name": "r²SCAN, with Bader's analysis of the density", "program": "our DFT code", "known_error": "In our tests on over 100 crystals, our DFT code's and VASP's mean charges of an element differed by 0.01 e in the median, and by about 0.3 e at most, in perchlorates, where our DFT code's match a calculation with all the electrons."}, "notes": ["A Bader charge is not an oxidation state: in a salt it's usually smaller, and in an alloy it also counts how the atoms share the space.", "Our own script averages the atoms' charges, and gives any maximum of the density on a bond between two like atoms of a non-metal or metalloid to those atoms.", "Electrons between the atoms, as in an electride, count as an atom's unless the density has a maximum there."], "values": {"mean_charges_e": {"Y": 1.52, "Al": 0.5, "Ge": -2.02}, "mean_basin_volumes_Å3": {"Y": 16.3, "Al": 14.6, "Ge": 29.9}}, "structure": {"cell": {"a": 4.114, "c": 14.374}, "sites": [["Y", "4e", 0, 0, 0.1614], ["Al", "4c", 0, 0.5, 0], ["Ge", "4e", 0, 0, 0.3669]], "relaxed_in": "r²SCAN", "starting_structure": "a calculated one from the Alexandria database"}, "ground_state": {"method": "r²SCAN", "program": "our DFT code", "energy_above_hull_meV_per_atom": 29, "magnetic_order": "none"}, "notes_on_the_results": {"notes": ["The remaining notes are on the crystal's structure and ground state.", "The crystal lies 29 meV per atom above another structure of this formula, a measured one (COD 9007848) in space group Cmcm."]}, "run_times": {"this_property": ["Our DFT code, r²SCAN single point with Bader charges (6 atoms, 800 k-points): 21 s on 4 vCPUs (Intel Xeon)."]}}